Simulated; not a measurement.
{"series": "Knocking atoms off hydroxylated monoclinic HfO₂(001), with 7.6 bridging OH per nm², along the normal", "what_changes": "the kicked atoms", "about": "These values are gathered from the members' own records, and the series may have further members that aren't given here. A pair of members is compared in the methods that have both. The methods disagree on it if two put it in opposite orders, each by more than any stated margin, and it's otherwise too close to tell if one is within that margin. Signs are counted likewise. A percentage is null where the mean size is within the margin. Agreement between methods doesn't show that they're right.", "quantities": [{"quantity": "the least kick that takes it off, in eV", "methods_and_checks": ["Molecular dynamics in r²SCAN in VASP, on few k-points, with each threshold found to within 3%. Where surfaces are compared, each has one site, chosen for its few bonds to the host, and beside a foreign atom if any is. It needn't be the easiest site. A group's atoms all get the same velocity, and the threshold for a recoil of just one of them could be quite different. A sample was searched again in other functionals. Three thresholds in r²SCAN were checked against electron-beam damage. A threshold's largest part is the energy to free an atom, which was checked by 24 elements' cohesive energies, without zero-point or spin–orbit terms. In r²SCAN those are a mean of 0.36 eV (6%) off, and the differences between elements 0.51 eV (25%), of which 94% have the right sign. The three thresholds meet the marks that were set beforehand, and those differences miss theirs, of 20%. Neither check has a surface of this sort, so it's unchecked."], "members": [{"member": "H from atom 116, with 1 bond to O", "note": "After a weaker kick it comes back while moving fast sideways, and might then bounce off.", "r²SCAN": 6.32}, {"member": "Hf from atom 96, with 6 bonds to O", "note": "HfO(OH)₂ leaves. Its own record lists doubts.", "r²SCAN": 12.3}, {"member": "O from atom 104, with 2 bonds to Hf", "r²SCAN": 11.2}, {"member": "O from atom 88, with 3 bonds to Hf", "r²SCAN": 12.5, "PBEsol": 12.5, "RPBE": 11.7}, {"member": "OH from atom 112, with 2 bonds to Hf", "r²SCAN": 7.63}]}, {"quantity": "the frozen removal energy, in eV", "methods_and_checks": ["In VASP, on few k-points. The energy to take the kicked atoms far away with every atom frozen, theirs and the slab's, as single points on the r²SCAN structure. The slab and the free atoms are each neutral, and each the lowest that a few starting spins led to. The other methods start from r²SCAN's electronic states, and only rVV10 has long-range dispersion. Nothing relaxes, so it's more than a desorption energy. It can't be measured."], "members": [{"member": "H from atom 116, with 1 bond to O", "r²SCAN": 5.12, "r²SCAN+rVV10": 5.15, "PBEsol": 5.31, "RPBE": 4.85, "HSE06": 5.18}, {"member": "Hf from atom 96, with 6 bonds to O", "note": "Its own record lists doubts.", "r²SCAN": 24.68, "r²SCAN+rVV10": 25.01, "PBEsol": 24.63, "RPBE": 22.16, "HSE06": 24.86}, {"member": "O from atom 104, with 2 bonds to Hf", "r²SCAN": 9.71, "r²SCAN+rVV10": 9.78, "PBEsol": 10.01, "RPBE": 9.03, "HSE06": 9.36}, {"member": "O from atom 88, with 3 bonds to Hf", "r²SCAN": 9.9, "r²SCAN+rVV10": 10.01, "PBEsol": 10.13, "RPBE": 9.08, "HSE06": 9.52}, {"member": "OH from atom 112, with 2 bonds to Hf", "r²SCAN": 6.11, "r²SCAN+rVV10": 6.23, "PBEsol": 6.39, "RPBE": 5.45, "HSE06": 5.96}], "agreement": {"margin": 0.1, "all methods": {"on_each_member's_sign": {"agree": 5, "disagree": 0}, "on_each_pair's_order": {"agree": 9, "disagree": 0, "too_close_to_tell": 1}}, "r²SCAN+rVV10 against r²SCAN": {"on_each_member's_sign": {"agree": 5, "disagree": 0}, "on_each_pair's_order": {"agree": 10, "disagree": 0}, "mean_difference": 0.132, "mean_absolute_difference_as_percent_of_the_mean_size": 1.2, "mean_absolute_difference_in_changes_between_members_as_percent_of_their_mean_size": 1.5}, "PBEsol against r²SCAN": {"on_each_member's_sign": {"agree": 5, "disagree": 0}, "on_each_pair's_order": {"agree": 10, "disagree": 0}, "mean_difference": 0.19, "mean_absolute_difference_as_percent_of_the_mean_size": 1.9, "mean_absolute_difference_in_changes_between_members_as_percent_of_their_mean_size": 1.8}, "RPBE against r²SCAN": {"on_each_member's_sign": {"agree": 5, "disagree": 0}, "on_each_pair's_order": {"agree": 9, "disagree": 0, "too_close_to_tell": 1}, "mean_difference": -0.99, "mean_absolute_difference_as_percent_of_the_mean_size": 8.9, "mean_absolute_difference_in_changes_between_members_as_percent_of_their_mean_size": 10.9}, "HSE06 against r²SCAN": {"on_each_member's_sign": {"agree": 5, "disagree": 0}, "on_each_pair's_order": {"agree": 10, "disagree": 0}, "mean_difference": -0.128, "mean_absolute_difference_as_percent_of_the_mean_size": 2.0, "mean_absolute_difference_in_changes_between_members_as_percent_of_their_mean_size": 3.6}}}]}